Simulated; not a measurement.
{"formula": "BaSr3Mo4O12", "space_group": "P4/nmm", "property": "refractive index and optical absorption", "method": {"name": "r²SCAN+U by independent particles, moved to HSE06's gap, without excitons, local fields, phonons or spin–orbit coupling", "program": "dft", "known_error": "We have no test on magnets, and in our tests on 54 other crystals with direct gaps over 1.2 eV, it missed the refractive index measured below the gap by 3% on average."}, "notes": ["In a magnet one shift for all transitions is crude, and those within an ion's own shell, which colour many such crystals, are missing.", "The onsets share the error of HSE06's gap. In our one test on a magnet of a 4d or 5d metal HSE06's gap was about 2 eV wider than the measured one, and in 44 magnetic insulators of 3d metals it missed by 0.7 eV on average.", "The remaining notes are on the crystal's structure and ground state.", "The gap in r²SCAN+U may be too narrow, but a U on Mo or W can also open a gap in a crystal that is really a metal.", "r²SCAN+U can choose the wrong magnetic order, or give one to a crystal that really has none.", "With a U, an order of the d orbitals can distort a crystal far more than it really does."], "caution": "Some of these results are doubtful; see the notes after them.", "values": {"refractive_index_at_long_wavelengths": 2.8, "electronic_permittivity": 7.86, "refractive_index_at_589_nm": 2.65, "refractive_index_at_589_nm_by_polarisation": {"across c": 3.0, "along c": 2.36}, "birefringence_at_long_wavelengths": 0.743, "birefringence_at_589_nm": 0.637, "abbe_number": null, "onset_of_direct_absorption_at_1_per_μm_eV": 1.12, "onset_above_band_gap_eV": 0.37, "onset_of_direct_absorption_at_10_per_μm_eV": 1.22, "direct_absorption_at_589_nm_per_μm": 15, "efficiency_of_an_ideal_solar_cell_0.5_μm_thick_by_direct_absorption_percent": 19.4}, "structure": {"origin_choice": 2, "cell": {"a": 5.766, "c": 15.84}, "sites": [["Ba", "2a", 0.75, 0.25, 0], ["Sr", "2b", 0.75, 0.25, 0.5], ["Sr", "4f", 0.75, 0.25, 0.2512], ["Mo", "2c", 0.25, 0.25, 0.1279], ["Mo", "2c", 0.25, 0.25, 0.3755], ["Mo", "2c", 0.25, 0.25, 0.6251], ["Mo", "2c", 0.25, 0.25, 0.8714], ["O", "2c", 0.25, 0.25, 0.2561], ["O", "2c", 0.25, 0.25, 0.4953], ["O", "2c", 0.25, 0.25, 0.7523], ["O", "2c", 0.25, 0.25, 0.9936], ["O", "8j", 0.0046, 0.0046, 0.376], ["O", "8j", 0.0048, 0.0048, 0.8695]], "relaxed_in": "r²SCAN+U (U = 2.7 eV on Mo)", "starting_structure": "a guess, made by putting other elements into another crystal's structure, and relaxing or resizing it with learned potentials"}, "ground_state": {"method": "r²SCAN+U", "program": "dft", "energy_above_hull_meV_per_atom": 21, "magnetic_order": "ferrimagnetic"}, "notes_on_the_results": {"notes": ["Every transition is moved up by 0.16 eV, which makes the least direct gap 0.78 eV, as in HSE06. The band gap in HSE06 is 0.76 eV, and without phonons nothing is absorbed between the two. The calculated cell is nearly 8 copies of a smaller one, whose bands it folds together, so the least direct gap here may be an indirect gap of that smaller cell.", "The transition across r²SCAN+U's least direct gap, at M in this cell's folded zone, is forbidden or nearly so: its Kane energy 2|p|²/m is under 0.01 eV. The first transition at that point whose mean Kane energy is 1 eV or more lies 0.36 eV higher.", "Direct absorption that is under 1 per μm, but can still matter in a thick piece, begins at the least direct gap of 0.78 eV.", "Some polarisation reaches 1 per μm at 1.11 eV, and at 1.28 eV all of them do, a spread of 0.17 eV. By axis, it is first reached at 1.28 eV across c and 1.11 eV along c.", "Up to 8 eV, the mean ε₂, smoothed by 0.1 eV, has peaks of 6.7 at 1.4 eV, 6.2 at 2.3 eV, 3.6 at 2.9 eV and 4.7 at 4.5 eV.", "Light of 589 nm lies above the direct gap, so the index there is the real part of a complex one, which we haven't tested and which can change fast with the wavelength. The mean index doesn't rise from 656 nm to 486, where it is 2.42 and 1.72, so it has no Abbe number.", "Sunlight (AM1.5G) offers 57.2 mA/cm² above the band gap of 0.76 eV, of which a film 500 nm thick on a mirror, with no reflection at its front, absorbs 44.7. With only the radiative loss of a perfect absorber with that gap, a film's efficiency would be 19.4%.", "Where absorption is strong near so narrow a direct gap, a small error in that gap changes the index greatly, even at long wavelengths. So the index, the permittivity and any birefringence may be far off.", "HSE06 can hold up moments and open a false gap in a compound of a 4d or 5d metal that is really a metal, as many ruthenates and molybdates are.", "The remaining notes are on the crystal's structure and ground state.", "The crystal's relaxation began in space group P4/mmm with 20 atoms in the primitive cell, and didn't keep that symmetry.", "The pattern of the opposed spins is in doubt, since the order that was lowest in rougher runs seems to lack a change of structure by which the ground state gained.", "Against the structure on which the magnetic orders were first compared, the lowest one's relaxation shifts atoms by up to 0.12 Å."]}, "run_times": {"this_property": ["HSE06 single point with band energies, 2 runs (40 atoms, 16 k-points, bands at 3 k-points, spin-polarised): 64 to 84 s each on 32 vCPUs (Intel Xeon).", "PBEsol+U single point, 2 runs (40 atoms, 9 k-points, spin-polarised): 19 to 21 s each on 4 vCPUs (Intel Xeon).", "PBEsol+U search for the lowest filling of the orbitals (40 atoms, 9 k-points, spin-polarised, light settings): 12 min on 4 vCPUs (Intel Xeon).", "r²SCAN+U single point with independent-particle optics (40 atoms, 100 k-points, 50-point k-mesh for the optics, 363 bands, k·p interpolation between the k-points, spin-polarised): 2.7 min on 16 vCPUs (Intel Xeon).", "r²SCAN+U single point with independent-particle optics (40 atoms, 100 k-points, 1 k-point for the optics, 131 empty bands, spin-polarised): 78 s on 16 vCPUs (AMD EPYC).", "Together these used 3.2 vCPU-hours."]}}